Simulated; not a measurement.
{"formula": "PuHBrCl", "space_group": "R3m", "property": "refractive index and optical absorption", "method": {"name": "r²SCAN+rVV10 by independent particles, moved to HSE06's gap, without excitons, local fields, phonons or spin–orbit coupling", "program": "dft", "known_error": "We have no test on magnets, and in our tests on 54 other crystals with direct gaps over 1.2 eV, it missed the refractive index measured below the gap by 3% on average."}, "notes": ["Spin–orbit coupling, which is left out, splits a partly filled f shell, and may change the gap and this spectrum markedly.", "The onsets share the error of HSE06's gap. We have no test on such magnets, and in our tests on four magnetic dioxides of actinides HSE06 missed the measured gap by 0.3 eV on average.", "The remaining notes are on the crystal's structure and ground state.", "A partly filled 5f shell has several states in r²SCAN, and a calculation can end in one that is up to 0.1 eV per atom above the lowest, with another gap and another ranking of the magnetic orders.", "r²SCAN puts the filled 5f levels of plutonium too high and the empty ones too low, so the real gap may be much wider than r²SCAN's, as it was by 1.5 to 2 eV in our tests of three dioxides.", "With spin–orbit coupling a gap in r²SCAN+rVV10 is usually too narrow, so it needn't be nearer the real one than the gap without.", "r²SCAN+rVV10 can choose the wrong magnetic order, or give one to a crystal that really has none."], "caution": "Some of these results are doubtful; see the notes after them.", "values": {"refractive_index_at_long_wavelengths": 1.97, "electronic_permittivity": 3.87, "refractive_index_at_589_nm": 2.01, "refractive_index_at_589_nm_by_polarisation": {"across c": 2.05, "along c": 1.94}, "birefringence_at_long_wavelengths": 0.109, "birefringence_at_589_nm": 0.137, "abbe_number": 25, "onset_of_direct_absorption_at_1_per_μm_eV": 3.24, "onset_above_band_gap_eV": 0.04, "onset_of_direct_absorption_at_10_per_μm_eV": 3.31, "direct_absorption_at_589_nm_per_μm": 0, "efficiency_of_an_ideal_solar_cell_0.5_μm_thick_by_direct_absorption_percent": 2.3}, "structure": {"cell": {"a": 3.905, "c": 20.145}, "sites": [["Pu", "3a", 0, 0, 0], ["H", "3a", 0, 0, 0.3356], ["Br", "3a", 0, 0, 0.7641], ["Cl", "3a", 0, 0, 0.5805]], "relaxed_in": "r²SCAN+rVV10", "starting_structure": "a calculated one from the Alexandria database"}, "ground_state": {"method": "r²SCAN+rVV10", "program": "dft", "energy_above_hull_meV_per_atom": 0, "magnetic_order": "antiferromagnetic"}, "notes_on_the_results": {"notes": ["Every transition is moved up by 2.59 eV, which makes the least direct gap 3.22 eV, as in HSE06. That is also its band gap, to within 0.02 eV.", "The transition across r²SCAN+rVV10's least direct gap is forbidden or nearly so: its Kane energy 2|p|²/m is under 0.01 eV. No transition at that point up to 3.0 eV higher has a mean Kane energy of 1 eV. But absorption is strong just above that gap, so the transition across the least direct gap doesn't describe the edge.", "Some polarisation reaches 1 per μm at 3.23 eV, and at 3.50 eV all of them do, a spread of 0.27 eV. By axis, it is first reached at 3.24 eV across c and 3.49 eV along c.", "Up to 10 eV, the mean ε₂, smoothed by 0.1 eV, has peaks of 1.0 at 3.5 eV, 0.45 at 4.9 eV, 2.0 at 6.0 eV and 4.4 at 8.2 eV.", "The shift exceeds the gap that it corrects, so the strength of the absorption near the edge is uncertain. Where that absorption is strong, the index is uncertain too, even at long wavelengths. In a magnet one shift for all transitions is crude, and those within an ion's own shell, which colour many such crystals, are missing. Its magnetic order, with its orbitals, has less symmetry than the given structure, and so adds to any difference between polarisations. Domains, or warmth, would average that part out. Local fields would lower the index and the absorption most for light polarised perpendicular to its layers. In our tests on four layered semiconductors, that index less the one within the layers was 0.2 to 0.6 too high, so a large birefringence may be half the real one, and a small one many times too small or of the wrong sign. With Pu, spin–orbit coupling could lower the edge by anything from almost nothing to about 1.2 eV, and no value from this spectrum is corrected for that. If p, d or f levels of Pu form a band edge, spin–orbit coupling mixes them, which can brighten a weak or forbidden transition, though not one that parity forbids, and can shrink the spread between polarisations. r²SCAN+rVV10 misplaces the f levels of Pu, so the transitions from or to them are unreliable.", "The order of its spins splits polarisations that the given structure makes alike, so the spread of the onsets is unsure, and the birefringence may owe something to that order.", "The remaining notes are on the crystal's structure and ground state.", "The ground state's moments on plutonium are the spins alone, without the orbital moments that spin–orbit coupling brings. The real moments on plutonium, and their order, may be quite different, or they may vanish.", "In its magnetic order, a distortion shifts atoms by up to 0.02 Å, which is averaged out in the structure that is given."]}, "run_times": {"this_property": ["HSE06 single point with band energies, 2 runs (16 atoms, 3×3×3 k-mesh, bands at 7 k-points, spin-polarised): 29 to 31 min each on 16 vCPUs (Intel Xeon).", "PBEsol+U single point, with its SCF unconverged (16 atoms, 8 k-points, spin-polarised): 80 s on 4 vCPUs (Intel Xeon).", "PBEsol+U single point, 2 runs (16 atoms, 8 k-points, spin-polarised): 29 s to 5.5 min each on 4 vCPUs (Intel Xeon).", "PBEsol+U search for the lowest filling of the orbitals (16 atoms, 8 k-points, spin-polarised, light settings): 5.9 min on 4 vCPUs (Intel Xeon).", "r²SCAN+rVV10 single point with independent-particle optics, 2 runs (16 atoms, 120 k-points, spin-polarised): 3.4 min (1 k-point for the optics, 72 empty bands) and 28 min (115 empty bands, k·p interpolation between the k-points) on 16 vCPUs (Intel Xeon).", "Together these used 25 vCPU-hours."]}}